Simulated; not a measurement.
{"formula": "Rb2NaGeBr5", "space_group": "Cmc2_1", "property": "orbital make-up of the electronic states", "method": {"name": "r²SCAN+rVV10, with Löwdin's projections of the states", "program": "our DFT code", "known_error": "In our tests on 61 crystals, our DFT code and VASP agreed within 0.05 eV on a centre and 1 point on a share nine times in ten, but another choice of orbitals often changes a share by 10 to 60% of itself, and typically moves a centre by 0.1 eV, or by 0.3 for an early metal's d and 0.7 for a metal's p."}, "notes": ["Our DFT code projects the states on free atoms' orbitals, made orthogonal by Löwdin's method, and our own script averages over energy, so counts and shares are approximate.", "A shell's centre is the mean energy of the middle 80% of its filled states, over all its element's atoms, and its marks are the means around their 10% and 90% points. Its count includes its share of the bonds, so a formally empty shell has one too.", "Energies are from the valence-band top, and states are counted down to −17 eV. A shell may have gaps between its marks, so its centre is a mean and needn't be a level. Weight in a distant band can pull a mark far out, and the centre too.", "The shares of the highest filled and the lowest empty state are means over any states that are degenerate with them. Those within 0.3 eV can differ, since a flatter band nearby can outweigh that state.", "The rest of the states lies in shells that aren't named, such as most elements' outer s, or in no orbital, as between the atoms. Most metals' empty p shells aren't projected on, so their neighbours' counts and shares take in part of that weight.", "These states are calculated without spin–orbit coupling, which would split Br 4p and Rb 4p.", "The remaining notes are on the crystal's structure and ground state.", "The gap of a halide in r²SCAN+rVV10 is typically 25 to 35% too narrow, by our tests."], "structure": {"cell": {"a": 4.804, "b": 18.554, "c": 13.336}, "sites": [["Rb", "4a", 0, 0.1113, 0], ["Rb", "4a", 0, 0.1431, 0.3729], ["Na", "4a", 0, 0.215, 0.6569], ["Ge", "4a", 0, 0.4633, 0.2357], ["Br", "4a", 0, 0.055, 0.6396], ["Br", "4a", 0, 0.2877, 0.0261], ["Br", "4a", 0, 0.3305, 0.3074], ["Br", "4a", 0, 0.3705, 0.6845], ["Br", "4a", 0, 0.4898, 0.9196]], "relaxed_in": "r²SCAN+rVV10", "starting_structure": "a calculated one from the Alexandria database"}, "values": {"filled_shells": {"Rb 4p": {"electrons_per_atom": 6.0, "centre_eV": -10.17, "lower_mark_eV": -10.3, "upper_mark_eV": -10.1}, "Ge 4s": {"electrons_per_atom": 1.9, "centre_eV": -6.6, "lower_mark_eV": -9.6, "upper_mark_eV": -0.6}, "Ge 4p": {"electrons_per_atom": 1.6, "centre_eV": null, "lower_mark_eV": null, "upper_mark_eV": -2.4}, "Br 4p": {"electrons_per_atom": 5.6, "centre_eV": -2.23, "lower_mark_eV": -3.7, "upper_mark_eV": -1.2}}, "shares_within_0.3_eV_of_the_valence_band_top_percent": {"Br 4p": 72, "Ge 4s": 25, "Ge 4p": 2, "the rest": 1}, "shares_within_0.3_eV_of_the_conduction_band_bottom_percent": {"Ge 4p": 71, "Br 4p": 16, "Ge 4s": 1, "the rest": 12}, "shares_of_the_highest_filled_state_percent": {"Br 4p": 73, "Ge 4s": 25, "Ge 4p": 1, "the rest": 1}, "shares_of_the_lowest_empty_state_percent": {"Ge 4p": 74, "Br 4p": 13, "Ge 4s": 1, "the rest": 13}}, "ground_state": {"method": "r²SCAN+rVV10", "program": "our DFT code", "energy_above_hull_meV_per_atom": 57, "magnetic_order": "none"}, "notes_on_the_results": {"notes": ["Part of Ge 4p lies far down, among the s bands, which pull its lower mark down to −13.8 eV, and can pull its centre too, which comes out at −4.54 eV, so neither is given as a value.", "The highest energy at which Rb 4p holds most of the states is −10.08 eV, and the next band begins 1.80 eV above that."]}, "run_times": {"this_property": ["Our DFT code, r²SCAN+rVV10 single point with density of states (18 atoms, 108 k-points, 720-point k-mesh for the density of states): 3.5 min on 16 vCPUs (Intel Xeon)."]}}